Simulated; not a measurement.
{"material": "amorphous Si₀.₈P₀.₂O₂.₁ on GaN", "family": "amorphous insulators on GaN and silicon carbide", "design": {"channel": "GaN", "host": "Si", "guest": "P", "share": 0.2, "nitrogen": 0}, "what": "one cell of amorphous Si₀.₈P₀.₂O₂.₁", "formula": "O84P8Si32", "method": "Quenched from the melt with the learned potential PET-MAD, which also gave the vibrations, and relaxed with its cell in r²SCAN (our DFT code). The gap with vibrations is from one snapshot, so its difference from the gap at rest is noisy. A gap is at Γ. It passes over one filled level for every 20 anions, and up to as many empty ones that are spread over fewer than ten atoms. The optical permittivity is from r²SCAN in VASP.", "check_against_measurements": {"summary": "Barriers for holes were compared with 18 photoemission values from three groups, mostly of simple oxides on GaN. A change of insulator within one group's values was 0.63 eV off, against 1.03 eV for predicting no change, but among the metal oxides alone it was hardly better than predicting no change. Barriers for electrons failed the same check (1.6 eV off, no better than no change), and oxynitrides, the interface's own dipole and the other properties are unchecked.", "properties": {"barrier for holes": {"bar": "missed, with an error in a change of 0.63 eV, where 0.5 was allowed and predicting no change gives 1.03", "least_change_taken_as_resolved": "0.65 eV"}}, "failed": {"barrier for electrons": "an error in a change of 1.63 eV, against a bar of 0.50 and 1.60 for predicting no change"}}, "known_limit": "Against 12 measured cases on GaN and SiC, ten of this method's conduction edges were within about 0.8 eV, as often high as low. MgO's was about 3 eV too low, and that of an oxide of Al and Ti 1.5 eV too high. So a change in the barrier for electrons between insulators was no better than predicting none.", "caveats": ["By our own rule, a cell is partly crystallised if its cations' strongest Bragg peak is over half a perfect crystal's. Glassy ones have 0.15 to 0.4 of it, and some lie between.", "The hybrid's gaps of these glasses can miss those of real films by about 2 eV either way. Silica's is 9.9 eV against a measured 8.9 (Afanas'ev and Stesmans, 2000), and MgO's barriers on GaN are 2.3 eV for holes and 0.1 for electrons, against a measured 1.2 and 2.8 (Supardan and colleagues, 2019)."], "quench_ps": 13.8, "partly_crystallised": false, "density_g_cm3": 2.058, "optical_permittivity_zz": 2.047, "gap_ev": {"r2scan": 4.77, "hse06": 5.808, "dielectric_dependent_pbe0": 8.986, "dielectric_dependent_pbe0_with_vibrations": 8.816}, "cations": {"P": {"anions_around": 4.0, "median_bond_angstrom": 1.551}, "Si": {"anions_around": 4.0, "median_bond_angstrom": 1.623}}, "largest_force_left_ev_angstrom": 0.054, "structure_from_learned_potential": {"lattice_angstrom": [[12.574, 0.0, 0.0], [0.0, 12.574, 0.0], [0.0, 0.0, 12.574]], "sites_fractional": [["P", 0.0594, 0.3834, 0.9786], ["Si", 0.5138, 0.5438, 0.4439], ["O", 0.6883, 0.0542, 0.5363], ["Si", 0.3906, 0.1605, 0.6281], ["O", 0.9984, 0.7512, 0.6364], ["O", 0.5593, 0.5111, 0.5589], ["O", 0.9364, 0.8928, 0.4839], ["Si", 0.7809, 0.8956, 0.067], ["Si", 0.5904, 0.123, 0.4746], ["O", 0.7352, 0.3558, 0.2906], ["Si", 0.128, 0.3356, 0.4369], ["O", 0.3811, 0.067, 0.9634], ["P", 0.4209, 0.4962, 0.8914], ["O", 0.8615, 0.5565, 0.0577], ["O", 0.0855, 0.7581, 0.4476], ["O", 0.1691, 0.2134, 0.4348], ["Si", 0.5833, 0.727, 0.3477], ["O", 0.3088, 0.9549, 0.8052], ["O", 0.946, 0.4382, 0.9242], ["Si", 0.7127, 0.4775, 0.3157], ["O", 0.5878, 0.209, 0.2314], ["O", 0.177, 0.7991, 0.7458], ["O", 0.658, 0.2204, 0.4238], ["O", 0.4068, 0.122, 0.7497], ["O", 0.4274, 0.7233, 0.0738], ["Si", 0.2885, 0.8288, 0.8038], ["O", 0.9434, 0.4953, 0.2331], ["O", 0.9043, 0.706, 0.2148], ["P", 0.4717, 0.6297, 0.1441], ["O", 0.5442, 0.4754, 0.894], ["O", 0.7933, 0.3608, 0.0286], ["P", 0.9617, 0.8713, 0.9317], ["Si", 0.1529, 0.6568, 0.4084], ["O", 0.0239, 0.9399, 0.7097], ["O", 0.783, 0.2107, 0.6287], ["Si", 0.6729, 0.9079, 0.2565], ["O", 0.3641, 0.4948, 0.9914], ["O", 0.2294, 0.6177, 0.5044], ["Si", 0.4055, 0.9946, 0.069], ["Si", 0.0626, 0.484, 0.2741], ["O", 0.958, 0.0324, 0.3178], ["O", 0.8401, 0.9949, 0.1305], ["O", 0.3655, 0.2863, 0.6375], ["Si", 0.3119, 0.7825, 0.049], ["O", 0.8852, 0.0914, 0.502], ["Si", 0.658, 0.4447, 0.8447], ["O", 0.7148, 0.8329, 0.1599], ["Si", 0.088, 0.3031, 0.6559], ["O", 0.7848, 0.52, 0.424], ["O", 0.6165, 0.0062, 0.1989], ["O", 0.0589, 0.919, 0.9733], ["O", 0.5918, 0.8529, 0.3399], ["O", 0.3304, 0.4912, 0.6288], ["Si", 0.972, 0.0109, 0.4447], ["O", 0.1875, 0.3628, 0.71], ["P", 0.8413, 0.4646, 0.9835], ["O", 0.5458, 0.5566, 0.0948], ["O", 0.2268, 0.6875, 0.3091], ["O", 0.5904, 0.497, 0.3522], ["Si", 0.314, 0.3859, 0.7003], ["P", 0.9621, 0.2342, 0.8333], ["Si", 0.1709, 0.1265, 0.5299], ["O", 0.2911, 0.7819, 0.9229], ["Si", 0.4852, 0.7112, 0.793], ["O", 0.8879, 0.9521, 0.8655], ["Si", 0.9284, 0.01, 0.7583], ["Si", 0.5746, 0.8962, 0.9325], ["O", 0.9857, 0.7822, 0.8441], ["O", 0.8856, 0.6875, 0.4754], ["O", 0.3787, 0.4109, 0.809], ["O", 0.6704, 0.3203, 0.8629], ["O", 0.9857, 0.3081, 0.7377], ["O", 0.7091, 0.6987, 0.3863], ["O", 0.2933, 0.099, 0.5644], ["O", 0.7715, 0.9559, 0.3232], ["O", 0.4193, 0.6069, 0.8335], ["O", 0.6978, 0.911, 0.9678], ["O", 0.8784, 0.8258, 0.011], ["O", 0.5249, 0.9758, 0.8418], ["O", 0.527, 0.0698, 0.3735], ["O", 0.3904, 0.7801, 0.74], ["Si", 0.7435, 0.2576, 0.9515], ["O", 0.3145, 0.9046, 0.0928], ["O", 0.161, 0.5231, 0.1979], ["Si", 0.5334, 0.0923, 0.2433], ["Si", 0.6283, 0.576, 0.6443], ["O", 0.7283, 0.6335, 0.5777], ["O", 0.7593, 0.5067, 0.9014], ["O", 0.5067, 0.9202, 0.0388], ["O", 0.7941, 0.1573, 0.2666], ["O", 0.0766, 0.3655, 0.3248], ["O", 0.0398, 0.2594, 0.9228], ["O", 0.2297, 0.408, 0.4621], ["O", 0.5691, 0.6722, 0.7028], ["O", 0.0722, 0.5622, 0.3792], ["O", 0.1177, 0.1792, 0.6357], ["O", 0.5324, 0.6915, 0.2369], ["O", 0.8284, 0.0201, 0.6765], ["O", 0.5156, 0.6743, 0.4418], ["O", 0.4267, 0.0706, 0.1732], ["Si", 0.8441, 0.0387, 0.2536], ["Si", 0.8693, 0.592, 0.1877], ["O", 0.9842, 0.121, 0.7933], ["O", 0.0928, 0.0315, 0.4873], ["O", 0.0402, 0.3668, 0.0921], ["O", 0.0516, 0.3511, 0.5422], ["Si", 0.6959, 0.2346, 0.2994], ["O", 0.7475, 0.5548, 0.2231], ["Si", 0.2939, 0.5073, 0.5074], ["Si", 0.051, 0.8154, 0.7349], ["Si", 0.9776, 0.7755, 0.5114], ["P", 0.7774, 0.635, 0.4651], ["O", 0.5011, 0.147, 0.5628], ["O", 0.3953, 0.5064, 0.4285], ["O", 0.5516, 0.7769, 0.8824], ["O", 0.3691, 0.5837, 0.1996], ["O", 0.2251, 0.707, 0.1049], ["P", 0.7933, 0.1033, 0.5867], ["O", 0.7013, 0.1612, 0.0112], ["O", 0.6701, 0.4876, 0.7247], ["O", 0.1474, 0.4327, 0.9224], ["Si", 0.407, 0.0318, 0.8405], ["Si", 0.2431, 0.6215, 0.199], ["O", 0.848, 0.2378, 0.8676]]}, "structure_after_r2scan": {"lattice_angstrom": [[12.372, -0.196, -0.248], [-0.196, 13.166, -0.258], [-0.248, -0.258, 12.351]], "sites_fractional": [["P", 0.0671, 0.4027, 0.9698], ["Si", 0.5045, 0.5479, 0.4228], ["O", 0.6871, 0.0529, 0.5462], ["Si", 0.3923, 0.1599, 0.6373], ["O", 0.9754, 0.774, 0.6345], ["O", 0.5572, 0.5205, 0.5387], ["O", 0.9514, 0.8775, 0.4544], ["Si", 0.7806, 0.9056, 0.0747], ["Si", 0.5908, 0.1222, 0.4875], ["O", 0.7163, 0.3504, 0.3011], ["Si", 0.1285, 0.3229, 0.4212], ["O", 0.3724, 0.0535, 0.9643], ["P", 0.4227, 0.5013, 0.8978], ["O", 0.8681, 0.5627, 0.0569], ["O", 0.0911, 0.7316, 0.4649], ["O", 0.1617, 0.204, 0.4214], ["Si", 0.5855, 0.7312, 0.3483], ["O", 0.3102, 0.9387, 0.7976], ["O", 0.9501, 0.4498, 0.9177], ["Si", 0.7028, 0.4703, 0.3107], ["O", 0.5847, 0.1901, 0.2387], ["O", 0.1629, 0.7999, 0.739], ["O", 0.6589, 0.2143, 0.4363], ["O", 0.3999, 0.1114, 0.7552], ["O", 0.421, 0.728, 0.0639], ["Si", 0.2804, 0.8192, 0.7994], ["O", 0.9469, 0.4832, 0.225], ["O", 0.9037, 0.6853, 0.2421], ["P", 0.4755, 0.6472, 0.1357], ["O", 0.5453, 0.4737, 0.9003], ["O", 0.7983, 0.3745, 0.021], ["P", 0.9683, 0.8848, 0.9459], ["Si", 0.1565, 0.6376, 0.4163], ["O", 0.0248, 0.9526, 0.7229], ["O", 0.8079, 0.2011, 0.6261], ["Si", 0.6756, 0.9107, 0.2703], ["O", 0.3674, 0.5059, 0.9988], ["O", 0.2312, 0.5946, 0.5146], ["Si", 0.3965, 0.9853, 0.0697], ["Si", 0.072, 0.4712, 0.258], ["O", 0.9616, 0.0412, 0.3218], ["O", 0.8335, 0.0097, 0.1359], ["O", 0.3687, 0.2786, 0.6571], ["Si", 0.3013, 0.7794, 0.0483], ["O", 0.8895, 0.059, 0.5166], ["Si", 0.6536, 0.4485, 0.8388], ["O", 0.7244, 0.8438, 0.1708], ["Si", 0.0858, 0.3027, 0.6398], ["O", 0.7748, 0.5166, 0.4249], ["O", 0.6012, 0.991, 0.2125], ["O", 0.0742, 0.9149, 0.9941], ["O", 0.6115, 0.8506, 0.3617], ["O", 0.3514, 0.4737, 0.6222], ["Si", 0.9765, 0.9983, 0.4429], ["O", 0.1867, 0.3685, 0.6954], ["P", 0.8456, 0.4738, 0.9779], ["O", 0.5534, 0.5827, 0.085], ["O", 0.2323, 0.6782, 0.3224], ["O", 0.5789, 0.5006, 0.3305], ["Si", 0.3173, 0.3829, 0.6993], ["P", 0.9655, 0.2467, 0.8249], ["Si", 0.1713, 0.128, 0.5218], ["O", 0.2751, 0.7771, 0.9198], ["Si", 0.4796, 0.7065, 0.79], ["O", 0.9047, 0.9749, 0.89], ["Si", 0.9338, 0.0219, 0.7753], ["Si", 0.5694, 0.8965, 0.9318], ["O", 0.9749, 0.8033, 0.8473], ["O", 0.886, 0.6779, 0.4744], ["O", 0.3711, 0.417, 0.8164], ["O", 0.6708, 0.3301, 0.8501], ["O", 0.986, 0.3082, 0.7238], ["O", 0.7049, 0.6863, 0.3864], ["O", 0.2956, 0.1059, 0.5584], ["O", 0.7708, 0.9773, 0.3339], ["O", 0.4261, 0.604, 0.8375], ["O", 0.6947, 0.9141, 0.9727], ["O", 0.8811, 0.8431, 0.0215], ["O", 0.5233, 0.9737, 0.8419], ["O", 0.5197, 0.0666, 0.386], ["O", 0.3761, 0.7615, 0.7372], ["Si", 0.7456, 0.2723, 0.9408], ["O", 0.3065, 0.897, 0.0941], ["O", 0.173, 0.5226, 0.1938], ["Si", 0.5256, 0.0803, 0.2541], ["Si", 0.6216, 0.5785, 0.6382], ["O", 0.7299, 0.6319, 0.582], ["O", 0.7619, 0.5112, 0.893], ["O", 0.4986, 0.9174, 0.0365], ["O", 0.7974, 0.1672, 0.2787], ["O", 0.0888, 0.357, 0.3039], ["O", 0.0479, 0.2831, 0.9149], ["O", 0.2345, 0.3884, 0.4637], ["O", 0.5618, 0.6705, 0.697], ["O", 0.0811, 0.5427, 0.373], ["O", 0.1185, 0.1849, 0.6262], ["O", 0.5402, 0.7176, 0.2259], ["O", 0.8245, 0.0237, 0.697], ["O", 0.5042, 0.6726, 0.4238], ["O", 0.4166, 0.0598, 0.1782], ["Si", 0.8431, 0.0536, 0.2616], ["Si", 0.8721, 0.5787, 0.1949], ["O", 0.9898, 0.1346, 0.7982], ["O", 0.0989, 0.0255, 0.4893], ["O", 0.0551, 0.3872, 0.0857], ["O", 0.0455, 0.3392, 0.5218], ["Si", 0.6916, 0.2308, 0.3109], ["O", 0.7491, 0.5313, 0.215], ["Si", 0.2971, 0.4915, 0.5041], ["Si", 0.0388, 0.8306, 0.7366], ["Si", 0.9781, 0.7696, 0.5036], ["P", 0.7745, 0.628, 0.4663], ["O", 0.507, 0.1511, 0.579], ["O", 0.3847, 0.503, 0.4115], ["O", 0.5474, 0.7814, 0.8772], ["O", 0.3796, 0.6007, 0.2], ["O", 0.2219, 0.7063, 0.1128], ["P", 0.8009, 0.0931, 0.5958], ["O", 0.7058, 0.181, 0.0007], ["O", 0.6521, 0.4907, 0.7185], ["O", 0.1523, 0.4537, 0.9134], ["Si", 0.403, 0.0221, 0.84], ["Si", 0.2488, 0.6241, 0.2039], ["O", 0.8513, 0.2533, 0.8585]]}, "run_times": ["r²SCAN and HSE06 on the channel's crystal in our DFT code (4 atoms): 11 s on 16 vCPUs (Intel Xeon).", "melt, quench and vibrations of the glass with PET-MAD, 6 runs (124 atoms): 1,257 to 6,115 s each on 4 vCPUs (AMD EPYC, Intel Xeon).", "r²SCAN relaxation of the glass in our DFT code, 6 runs (124 atoms): 129 to 330 s each on 16 vCPUs (AMD EPYC, Intel Xeon).", "levels of the glass in our DFT code, once with HSE06 and twice with dielectric-dependent PBE0, 6 runs (124 atoms): 301 to 378 s each on 16 vCPUs (AMD EPYC).", "melt and quench of the insulator on the channel with PET-MAD, 10 runs (301 atoms): 1,479 to 1,804 s each on 16 vCPUs (AMD EPYC).", "r²SCAN relaxation of the stack in our DFT code, 10 runs (391 atoms): 347 to 816 s each on 16 vCPUs (AMD EPYC, Intel Xeon)."]}